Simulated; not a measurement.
{"formula": "ZnGa2TeS3", "space_group": "P1", "property": "electric field gradients and quadrupole couplings", "method": {"name": "r²SCAN", "program": "dft", "known_error": "In our tests on 74 crystals, 83 quadrupole couplings of various elements lay typically 10% from the measured ones, and within 25% four times in five, though small ones can be far off."}, "notes": ["The gradients are for atoms at rest. Vzz is the tensor's principal value of largest size. A coupling is the size of eQVzz/h, for the isotope's tabulated quadrupole moment Q (Stone, IAEA, INDC(NDS)-0833, 2021). A site's number counts its element's sites in the structure's order.", "Spin–orbit coupling is left out, which can move the gradients at and beside Te. In our tests it moved some heavy elements' by next to nothing, and Bi's in Bi₂Se₃ by over half.", "The remaining notes are on the crystal's structure and ground state.", "The gap in r²SCAN is typically 20 to 30% too narrow, by our tests."], "caution": "Some of these results are doubtful; see the notes after them.", "structure": {"cell": {"a": 5.481, "b": 5.557, "c": 6.489, "alpha": 112.6, "beta": 112.85, "gamma": 92.03}, "sites": [["Zn", "1a", 0, 0, 0], ["Ga", "1a", 0.5234, 0.4839, 0.0059], ["Ga", "1a", 0.7853, 0.2654, 0.5238], ["Te", "1a", 0.3832, 0.8587, 0.2974], ["S", "1a", 0.1449, 0.1357, 0.7565], ["S", "1a", 0.6459, 0.6112, 0.7554], ["S", "1a", 0.8855, 0.3678, 0.2513]], "relaxed_in": "r²SCAN", "starting_structure": "a calculated one from the Open Quantum Materials Database"}, "values": {"sites": {"Zn": {"Vzz_1e21_V_per_m2": -1.2, "asymmetry": 0.82, "isotope": "67Zn", "quadrupole_coupling_size_MHz": 3.54, "highest_NQR_line_MHz": 0.964}, "Ga1": {"Vzz_1e21_V_per_m2": -1.03, "asymmetry": 0.27, "Vzz_axis": "at 51° to its shortest bond (to S)", "isotope": "69Ga", "quadrupole_coupling_size_MHz": 4.26, "highest_NQR_line_MHz": 2.16}, "Ga2": {"Vzz_1e21_V_per_m2": -0.69, "asymmetry": 0.78, "Vzz_axis": "at 31° to its shortest bond (to S)", "isotope": "69Ga", "quadrupole_coupling_size_MHz": 2.84, "highest_NQR_line_MHz": 1.56}, "Te": {"Vzz_1e21_V_per_m2": -30.6, "asymmetry": 0.57}, "S1": {"Vzz_1e21_V_per_m2": -10.5, "asymmetry": 0.44, "isotope": "33S", "quadrupole_coupling_size_MHz": 17.7, "highest_NQR_line_MHz": 9.12}, "S2": {"Vzz_1e21_V_per_m2": -11.0, "asymmetry": 0.44, "isotope": "33S", "quadrupole_coupling_size_MHz": 18.4, "highest_NQR_line_MHz": 9.5}, "S3": {"Vzz_1e21_V_per_m2": -10.5, "asymmetry": 0.51, "isotope": "33S", "quadrupole_coupling_size_MHz": 17.6, "highest_NQR_line_MHz": 9.17}}}, "ground_state": {"method": "r²SCAN", "program": "dft", "energy_above_hull_meV_per_atom": 31, "magnetic_order": "none"}, "notes_on_the_results": {"notes": ["By Löwdin's projections, Ga1's p orbital along the axis of Vzz holds 0.61 electrons, and the two across it 0.56 each on average; Ga2's p orbital along the axis of Vzz holds 0.58 electrons, and the two across it 0.58 each on average. These counts move charge from anions to cations, so they compare only between sites with like neighbours, and to about 0.03 electron. In our tests an imbalance of under 0.2 electron followed the gradient poorly.", "Where the asymmetry is near 1, Vzz's sign and axis say little."]}, "run_times": {"this_property": ["r²SCAN single point with electric field gradients (7 atoms, 294 k-points): 12 s on 16 vCPUs (AMD EPYC).", "r²SCAN single point (7 atoms, 294 k-points): 12 s on 16 vCPUs (AMD EPYC).", "Together these used 6.4 vCPU-minutes."]}}